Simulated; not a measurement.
{"formula": "Sr3Cu2TaO9", "space_group": "P-3m1", "property": "relaxed structure and formation energy", "method": {"name": "r²SCAN", "program": "dft", "known_error": "On oxides and halides in our tests, it missed measured formation enthalpies by 0.07 eV per atom and volumes by 1% on average. Its competing phases and elements may have used any of our builds. Put on one zero, their energies agreed within 0.13 meV per atom in nine of ten, but about one magnetic run in fifty ended in another state."}, "notes": ["A learned potential took the relaxation's first steps, and DFT finished it. No distortion of lower symmetry was looked for, except any that an order of spins or orbitals brings, so the crystal may be unstable against one.", "The values with spin–orbit coupling rest on a further run, with no atom moved and the spins started along c. All the others leave it out.", "The hull is built from a list of measured and predicted phases of these elements, in the same method. Most of those were relaxed by a learned potential and then loosely by DFT, which in a few left the potential's cell as it was.", "In our tests the cohesive energies of 22 transition metals missed by 0.4 eV per atom on average, and a compound carries its elements' errors in proportion.", "The states at the Fermi level are averaged over about 0.1 eV.", "A label such as Sr1 counts that element's sites, in the structure's order.", "The formation energy is relative to fcc Sr (ferromagnetic in r²SCAN, unlike the real metal; the moments lower that metal by about 8 meV per Sr atom), fcc Cu, bcc Ta and O₂ molecules.", "Our list of phases has no other structure of this formula, so none was compared.", "Without a U, r²SCAN can turn an insulating oxide or halide with moments into a metal.", "r²SCAN can give a metal moments that are too large, or that the real one lacks, and can choose the wrong order."], "structure": {"cell": {"a": 5.504, "c": 6.756}, "sites": [["Sr", "1a", 0, 0, 0], ["Sr", "2d", "1/3", "2/3", 0.3143], ["Cu", "2d", "1/3", "2/3", 0.8376], ["Ta", "1b", 0, 0, 0.5], ["O", "3e", 0.5, 0, 0], ["O", "6i", 0.1674, 0.8326, 0.6686]], "relaxed_in": "r²SCAN", "before_relaxation": {"source": "a calculated one from the Alexandria database", "space_group": "P-3m1", "cell": {"a": 5.577, "c": 6.841}, "sites": [["Sr", "1a", 0, 0, 0], ["Sr", "2d", "1/3", "2/3", 0.3131], ["Cu", "2d", "1/3", "2/3", 0.8364], ["Ta", "1b", 0, 0, 0.5], ["O", "3e", 0.5, 0, 0], ["O", "6i", 0.1667, 0.8333, 0.6678]]}}, "values": {"formation_energy_eV_per_atom": -2.255, "energy_above_hull_meV_per_atom": 73, "cohesive_energy_eV_per_atom": 5.37, "band_gap_eV": 0.0, "states_at_fermi_level_per_eV_per_atom": 0.36, "unenhanced_sommerfeld_coefficient_mJ_per_K2_per_mol_of_atoms": 0.86, "density_g_per_cm3": 6.7, "volume_Å3_per_atom": 11.82, "magnetic_order": "antiferromagnetic", "kind_of_order_is_decided_in_this_method": true, "net_moment_μB_per_formula_unit": 0.0, "formation_energy_with_spin_orbit_eV_per_atom": -2.256, "band_gap_with_spin_orbit_eV": 0.0, "states_at_fermi_level_with_spin_orbit_per_eV_per_atom": 0.35, "dimensions_of_bonding": 3, "is_polar": false, "nearest_neighbours_Å": {"Cu–O": 1.93, "Ta–O": 1.96, "Sr–O": 2.65}, "neighbours": {"Sr1": "12 O at 2.75 Å [SrO₁₂ cuboctahedron]", "Sr2": "12 O (3 at 2.65, 6 at 2.75 and 3 at 2.87 Å) [SrO₁₂ cuboctahedron]", "Cu": "6 O (3 at 1.93 and 3 at 1.95 Å) [CuO₆ octahedron]", "Ta": "6 O at 1.96 Å [TaO₆ octahedron]", "O1": "2 Cu at 1.93 Å (180° apart) and 4 Sr (2 at 2.65 and 2 at 2.75 Å)", "O2": "1 Cu at 1.95 Å, 1 Ta at 1.96 Å (Cu–O–Ta 180°) and 4 Sr (3 at 2.75 and 1 at 2.87 Å)"}, "shortest_distances_of_other_pairs_Å": {"Sr–Cu": 3.22, "Sr–Ta": 3.38, "Sr–Sr": 3.82, "Cu–Cu": 3.86, "Cu–Ta": 3.91}, "lowest_mixture_of_other_formulas": [{"formula": "SrCu2O4", "space_group": "I4_1/a", "share_of_atoms": 0.467, "formation_energy_eV_per_atom": -1.467, "structure_is_by_analogy": true}, {"formula": "Sr5Ta4O15", "space_group": "P-3c1", "share_of_atoms": 0.267, "formation_energy_eV_per_atom": -3.329, "structure_is_from": "the Materials Project"}, {"formula": "Sr4Ta2O9", "space_group": "P2_1/c", "share_of_atoms": 0.167, "formation_energy_eV_per_atom": -3.276, "structure_is_from": "Alexandria"}, {"formula": "SrO2", "space_group": "C2/c", "share_of_atoms": 0.1, "formation_energy_eV_per_atom": -2.097, "structure_is_from": "OQMD"}], "energy_above_that_mixture_meV_per_atom": 73}, "notes_on_the_results": {"notes": ["Through its 12 O, Sr1 shares faces with 6 Sr, 6 Cu and 2 Ta, and corners with 12 Sr. Through its 12 O, Sr2 shares faces with 6 Sr, 5 Cu and 3 Ta, and corners with 12 Sr. Through its 6 O, Cu shares faces with 8 Sr, and corners with 3 Cu (Cu–O–Cu 180°) and 3 Ta. Through its 6 O, Ta shares faces with 8 Sr, and corners with 6 Cu.", "The SrO₂ in the mixture lies 9 meV per atom below a measured form, which is in space group I4/mmm (COD 1010114)."]}, "run_times": {"relaxation_and_ground_state": ["The learned potential PET-MAD, first guess at the structure, which DFT may not use (15 atoms): 13 s on 4 vCPUs (AMD EPYC).", "r²SCAN single point, 7 runs (15 atoms): from 9 s (4×4×4 k-mesh, spin-polarised) to 23 s (144 k-points, spin-polarised, light settings) on 4 vCPUs, summing to 1.9 min.", "r²SCAN single point, 9 runs (30 atoms, spin-polarised): from 9 s (81 k-points, light settings) to 23 s (72 k-points, light settings) on 16 vCPUs (AMD EPYC), summing to 2.1 min.", "r²SCAN relaxation, 4 runs (15 atoms, 288 k-points, spin-polarised): from 10 s (2 steps) to 16 s (5 steps) on 16 vCPUs (AMD EPYC), summing to 55 s.", "r²SCAN single point with band energies (30 atoms, 243 k-points, bands at 69 k-points, spin-polarised): 36 s on 16 vCPUs (AMD EPYC).", "r²SCAN single point with density of states (30 atoms, 81 k-points, 648-point k-mesh for the density of states, spin-polarised): 36 s on 16 vCPUs (AMD EPYC).", "r²SCAN+SOC single point with density of states (30 atoms, 81 k-points, 648-point k-mesh for the density of states): 98 s on 16 vCPUs (AMD EPYC).", "Together these used 1.7 vCPU-hours."]}}